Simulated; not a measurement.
{"formula": "NbV2Pt", "space_group": "P4_2/mmc", "property": "magnetic ordering temperature, exchange couplings and magnons", "method": {"name": "r²SCAN linear response, with a classical Monte Carlo", "program": "The DFT code and UppASD 6.0.2"}, "notes": ["The spins are turned slightly, with all the electrons free to relax, and the energy is mapped on E = −Σ J e·e over pairs of unit vectors, so a positive J favours parallel spins.", "The model leaves out anisotropy, which can hold a collinear order against a small gain.", "The Curie–Weiss temperature is much rougher than an ordering temperature, and can have the wrong sign where couplings compete.", "A coupling's neighbours are the number of such pairs that an atom of its first site has, on average.", "The values leave out spin–orbit coupling.", "The remaining notes are on the crystal's structure and ground state.", "r²SCAN can give a metal moments that are too large, or that the real one lacks, and can choose the wrong order."], "caution": "Some of these results are doubtful; see the notes after them.", "structure": {"cell": {"a": 4.929, "c": 5.013}, "sites": [["Nb", "2e", 0, 0, 0.25], ["V", "4k", 0.251, 0.5, 0.5], ["Pt", "2c", 0, 0.5, 0]], "relaxed_in": "r²SCAN", "starting_structure": "a calculated one from the Open Quantum Materials Database"}, "values": {"neel_temperature_K": null, "mean_field_temperature_K": null, "curie_weiss_temperature_K": -764, "model_keeps_the_order": false, "magnon_bandwidth_meV": null, "mean_spins_with_what_they_induce_μB": {"V": 1.29}, "chief_couplings": [{"pair": "V–V", "distance_Å": 2.45, "neighbours": 1, "spins": "opposed", "J_meV": -82.7}, {"pair": "V–V", "distance_Å": 2.47, "neighbours": 1, "spins": "opposed", "J_meV": -75.0}, {"pair": "V–V", "distance_Å": 3.05, "neighbours": 2, "spins": "parallel", "J_meV": -14.0}, {"pair": "V–V", "distance_Å": 3.05, "neighbours": 2, "spins": "opposed", "J_meV": -2.4}, {"pair": "V–V", "distance_Å": 4.64, "neighbours": 8, "spins": "half opposed", "J_meV": -5.7}, {"pair": "V–V", "distance_Å": 4.93, "neighbours": 2, "spins": "parallel", "J_meV": 6.5}, {"pair": "V–V", "distance_Å": 4.93, "neighbours": 2, "spins": "parallel", "J_meV": -3.7}, {"pair": "V–V", "distance_Å": 5.51, "neighbours": 2, "spins": "opposed", "J_meV": -4.8}, {"pair": "V–V", "distance_Å": 5.51, "neighbours": 2, "spins": "opposed", "J_meV": 2.1}]}, "ground_state": {"method": "r²SCAN", "program": "dft", "energy_above_hull_meV_per_atom": 45, "magnetic_order": "antiferromagnetic"}, "notes_on_the_results": {"notes": ["The state that began with all its spins parallel has moments of quite other sizes, and lies 61 meV per spin above this order in r²SCAN, which is far less than in the model. So its spins don't follow the model, and none of these values can be relied on.", "In this calculation it is a metal.", "All of one atom's couplings add up to: V +161 meV. In such a sum each counts as positive where it favours this order. The model fades them out between 12 and 24 Å, and each sum is of the faded ones, though the chief couplings are given whole. Pairs that the crystal's symmetry relates have different couplings in this order, which no Heisenberg model on a rigid lattice would give. The couplings are therefore averaged, and then add up to: V +192 meV. In the model, parallel spins lie 195 meV per spin above this order, with the structure held.", "In the model this order is stable against every small turn, so no spiral, canting or other order lies lower. That is for the averaged couplings. With those that were calculated, a small turn lowers this order's energy markedly, so a canted state or another order may lie lower.", "In a classical Monte Carlo (UppASD) it orders at 407 K, against 742 K in mean field. Couplings that oppose this order cancel 33% of those that favour it. The Monte Carlo's figure is sensitive to errors in that share.", "Magnons, by UppASD's linear spin-wave theory without anisotropy: their band is 332 meV wide, and the lowest branch's long waves travel at up to 83 km/s. Another branch, with little or no gap, reaches 110 km/s, by the same theory in our own scripts. The second is taken as the magnons' speed. The higher magnons would be broadened by the electrons' spin flips.", "Since the couplings that were calculated leave this order far from stable, neither its ordering temperatures nor its magnons count as values.", "The response is on a k-mesh of 686 points, with a smearing of 0.1 eV.", "A metal's distant couplings converge slowly. In our test on 142 metals of up to 16 atoms, by the force theorem, a k-mesh 1.5 times as fine, with the couplings faded out by 36 Å, changed the mean-field temperature by a median 1%. It changed those stiffnesses and magnon speeds that we would give as values by a median 3%, and one in ten by over 14%, and it reversed the order's stability against small turns in 9 of the metals."]}, "run_times": {"this_property": ["r²SCAN single point (8 atoms, 128 k-points, spin-polarised, light settings): 12 s on 4 vCPUs (Intel Xeon).", "r²SCAN single point with exchange couplings (8 atoms, 686 k-points, spin-polarised): 19 min on 8 vCPUs (Intel Xeon).", "UppASD, classical Heisenberg Monte Carlo temperature scan with the model's ground state and spin waves (4 spins and 3,780 couplings per cell, supercells of some thousands of spins): 13 min on 4 vCPUs (AMD EPYC).", "Together these used 3.4 vCPU-hours."]}}